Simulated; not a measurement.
{"step": "AlFI2* → AlFI* + I*", "face": "γ-TiAl(110)", "about": "Part of a network of reactions for the thermal atomic layer deposition of TiAl on itself. The slab was cut from the crystal at rev-vdW-DF2's lattice (a = 2.808, c = 4.064 Å), and is 8.4 Å thick, with its lowest 57% of atoms held and Al outermost. Its indices are those of the usual four-atom cell, whose a is √2 times that one. In rev-vdW-DF2 it had the lowest surface energy, by only 1 to 3%, of 8 endings of 5 low-index faces that aren't polar, each in its smallest cell, at chemical potentials midway between those of the film's equilibria with its two neighbouring solids. In rev-vdW-DF2's tests of this slab with Cl, CO and an adatom, a finer k-mesh than the energies' moved an energy of adsorption by up to 0.02 eV (1.3%), a wider cell (where the site was the same) by 0.02 eV (1.4%), and more held layers by 0.09 eV (6.0%), where the percentages are of those energies' mean size. The film is taken to be this form of the crystal, though it may grow in another, or be amorphous. The clean slab has no moment in rev-vdW-DF2, but r²SCAN+rVV10 has a magnetic state that is 5 meV an atom lower, which isn't used.", "method": "Plane-wave PAW DFT in our DFT code. rev-vdW-DF2 made the structures and vibrations, from starts that learned potentials proposed, and r²SCAN+rVV10, optB88-vdW and RPBE are single points on those structures. optB88-vdW is close kin to rev-vdW-DF2, so their agreement shows little, and RPBE has no dispersion, so it binds large fragments too weakly. A star marks what is adsorbed. Each fragment is alone in its cell on a clean face, where a film that grows is crowded and rough. Energies are electronic, with no zero-point energy unless they say so. The slab is Al48Ti36, with its lowest 48 atoms held, in a cell of 1.37 nm² by 25 Å, with a dipole correction. Its k-mesh is 2×2 shifted for structures and 3×3 for energies, which are extrapolated from a Gaussian smearing of 0.2 eV. Each energy had a search for lower electronic states. rev-vdW-DF2's also tested for a magnet, and the other methods have spin only where it found one. Wavenumbers are with the slab held still, so by the reduced mass the stretch of a bond to one of its atoms is too low, by up to about half where that atom is much the lighter. Reactants and products are each at their lowest found, and apart, from runs that aren't among those timed here. Free molecules and solids were relaxed in rev-vdW-DF2 too, in cells and meshes of their own, and each method has one cutoff for them and the slab. Atoms count as bonded within 1.22 times the sum of their covalent radii plus 0.1 Å, and hollows of different stacking aren't told apart.", "search": "The learned potential PET-MAD began 18 scans and 40 guesses with the bonds half made, and refined the lowest, which it also tried at 24 other places. Another learned potential climbed from 32 copies of the lowest tops. DFT tried 2 of the lowest paths, and a lower one may exist. Moves between sites and conformers are taken to be faster than the step. One calculator jumped between all these structures, which is the likely cause of any warning on its trajectory's energy.", "known_errors": ["Against 15 barriers of small molecules on Ru, Rh, Ir and NiAl, derived from measurements (three are those of functionals that match molecular beams, one of them RPBE), the mean absolute error was 0.41 eV (46% of the mean size) in rev-vdW-DF2, 0.50 (55%) in r²SCAN+rVV10, 0.35 (39%) in optB88-vdW and 0.16 (18%) in RPBE. On average rev-vdW-DF2 put the 7 from the gas 0.56 eV (77%) too low, the 5 splittings on the surface 0.29 eV (31%) too low and the 3 recombinations 0.28 eV (22%) too high. In rev-vdW-DF2, 29 differences between them of over 0.2 eV (0.87 on average) were 58% off, and 86% had the right sign. So rev-vdW-DF2 missed our pass mark (0.2 eV and 25%, with differences under 50% off and 85% right in sign). RPBE met it. Trends between faces are barely tested. No measured case had a halogen, a precursor or a large ligand, or was on Mo or a silicide.", "In all 26 whole reactions that were checked against tabulated enthalpies (of metal halides, carbonyls and RuO₄), all four methods put the way from the gaseous precursor to the film too far uphill, by a mean 1.6 to 1.9 eV a molecule (47% to 57% of the mean size). Their spread doesn't show this error, and how it's shared among the steps is unknown.", "A random 162 steps were searched again on PET-MAD alone, about three times as hard and from another seed. In rev-vdW-DF2 its top was over 0.1 eV lower (about 14% of a typical barrier) in 24, and that much higher in 11. Only 10 of the lower ones were converged saddles that lead to the products, and those were at most 0.5 eV lower.", "As a test of the program alone, VASP made r²SCAN+rVV10 single points on the same structures for 1099 steps of smaller fragments without spin. Its barriers differed from our DFT code's by a mean 0.004 eV (0.6% of their mean size), and by at most 0.03."], "outcome": "The top is a saddle that was converged on DFT's forces, with a negative curvature along its mode. DFT relaxations from its two sides gave the structures before and after it. Those could stop at 0.05 eV/Å, so either may be a shelf and no true minimum.", "top_above_the_reactants_eV": {"rev-vdW-DF2": 0.16, "r²SCAN+rVV10": 0.21, "optB88-vdW": 0.16, "RPBE": 0.17, "range": "0.05 eV, 29% of their mean size (0.05 eV without RPBE)"}, "top_above_the_free_molecule_eV": {"rev-vdW-DF2": -2.19, "r²SCAN+rVV10": -2.35, "optB88-vdW": -2.19, "RPBE": -1.34, "range": "1.01 eV, 50% of their mean size (0.16 eV without RPBE)", "signs": "agree"}, "reaction_energy_eV": {"rev-vdW-DF2": 0.15, "r²SCAN+rVV10": 0.2, "optB88-vdW": 0.15, "RPBE": 0.09, "range": "0.11 eV, 75% of their mean size (0.05 eV without RPBE)", "signs": "agree"}, "rates": {"about": "By transition-state theory, at kT/h over the highest in free energy of the top and the two sides, with no tunnelling, diffusion or count of equivalent paths. Where two fragments meet, a constant is per site, and is to be multiplied by both coverages. The adsorbate's atoms vibrate harmonically on a rigid slab, with imaginary modes and those under 50 cm⁻¹ raised to that, which understates the entropy of what is loosely bound.", "°C": [200, 300, 400], "forward": {"rev-vdW-DF2_zero_point_change_to_the_top_eV": -0.01, "rev-vdW-DF2_prefactor_over_the_top_at_300_°C_per_s": "2.3e+12", "log10_rate_constant_per_s": {"rev-vdW-DF2": [10.7, 11.0, 11.2], "r²SCAN+rVV10": [10.2, 10.6, 10.9], "optB88-vdW": [10.7, 11.0, 11.2], "RPBE": [10.6, 10.9, 11.1], "range": [0.5, 0.4, 0.3], "range_without_RPBE": [0.5, 0.4, 0.3]}}, "backward": {"rev-vdW-DF2_zero_point_change_to_the_top_eV": 0.0, "rev-vdW-DF2_prefactor_over_the_top_at_300_°C_per_s": "1.4e+12", "log10_rate_constant_per_s": {"rev-vdW-DF2": [12.0, 12.1, 12.1], "r²SCAN+rVV10": [12.1, 12.1, 12.1], "optB88-vdW": [12.0, 12.0, 12.0], "RPBE": [11.3, 11.5, 11.6], "range": [0.8, 0.6, 0.5], "range_without_RPBE": [0.1, 0.1, 0.1]}}, "from_the_gas": {"about": "Of an ideal gas that is trapped at every collision, and then either leaves or takes this step, on 15 sites a nm².", "collisions_per_site_and_s_at_10_Pa": [4700.0, 4200.0, 3900.0], "log10_chance_per_collision": {"rev-vdW-DF2": [0.0, 0.0, 0.0], "r²SCAN+rVV10": [0.0, 0.0, 0.0], "optB88-vdW": [0.0, 0.0, 0.0], "RPBE": [0.0, 0.0, 0.0], "range": [0.0, 0.0, 0.0], "range_without_RPBE": [0.0, 0.0, 0.0]}}}, "in_rev-vdW-DF2": {"apart": {"AlFI2*": "Al to 4 Al and 1 Ti; F to 1 Al; I to 1 Al (×2)", "AlFI*": "Al to 4 Al and 1 Ti; F to 1 Al", "I*": "I to 2 Al"}, "along_the_path": {"before": {"eV_against_the_top_on_the_structures_mesh": -0.15, "parting_Al1–I3_Å": 2.71, "bonded": "Al to 4 Al and 1 Ti; F to 1 Al; I to 1 Al (×2)"}, "top": {"eV_against_the_top_on_the_structures_mesh": 0.0, "parting_Al1–I3_Å": 3.33, "bonded": "Al to 4 Al and 1 Ti; F to 1 Al; I to 2 Al"}, "after": {"eV_against_the_top_on_the_structures_mesh": -0.04, "parting_Al1–I3_Å": 3.84, "bonded": "Al to 4 Al and 1 Ti; F to 1 Al; I to 2 Al"}}, "at_the_top": {"bonds_to_the_slab_Å": {"Al1–Ti(s)": [2.6], "Al1–Al(s)": [2.72, 2.85, 2.85, 2.99], "F2–Al(s)": [1.92], "I3–Al(s)": [2.76, 3.13]}, "own_bonds_Å": {"Al1–F2": 1.84, "Al1–I4": 2.57}, "bader_charge_e": -1.37, "bader_charges_e": {"Al1": 0.95, "F2": -0.97, "I3": -0.66, "I4": -0.68}, "work_function_eV": {"clean": 4.29, "with_it": 4.73}, "d_band_centre_of_the_bonded_atoms_when_clean_eV": 1.13, "largest_move_of_a_slab_atom_Å": 0.2, "wavenumbers_cm-1": "32i 18 29 36 86 95 121 159 191 274 362 479", "structure_Å": "Al1 0.00 0.00 1.31; F2 -1.41 1.03 1.91; I3 -1.71 -2.56 2.57; I4 1.71 0.13 3.23; Ti(s) 0.09 -0.15 -1.28; Al(s) 2.19 -1.55 -0.01; Al(s) -2.02 -1.55 0.02; Al(s) 2.22 1.25 0.03; Al(s) -2.08 1.29 0.13; Al(s) -1.93 -4.36 0.03"}}, "notes": ["No barrier was sought between the gas and its adsorbed state."], "run_times": ["a search for a fragment's poses with the learned potential PET-MAD (88 atoms): 692 s on 16 vCPUs (Intel Xeon).", "a search for a step's saddles with the learned potential PET-MAD (88 atoms): 812 s on 16 vCPUs (Intel Xeon).", "rev-vdW-DF2 search for a saddle and its ends in our DFT code, with the learned potential PET-MAD choosing the steps, 2 runs (88 atoms): 207 to 223 s each on 16 vCPUs (AMD EPYC).", "rev-vdW-DF2 relaxation of a slab in our DFT code (84 atoms): 24 s on 16 vCPUs (AMD EPYC).", "rev-vdW-DF2 single point on a slab in our DFT code, with a search for lower electronic states, 3 runs (84 to 88 atoms): 22 to 266 s each on 16 vCPUs (AMD EPYC).", "r²SCAN+rVV10 single point on a slab in our DFT code, with a search for lower electronic states, 2 runs (84 to 88 atoms): 85 to 134 s each on 16 vCPUs (AMD EPYC).", "optB88-vdW single point on a slab in our DFT code, with a search for lower electronic states, 2 runs (84 to 88 atoms): 35 to 56 s each on 16 vCPUs (AMD EPYC).", "RPBE single point on a slab in our DFT code, with a search for lower electronic states, 2 runs (84 to 88 atoms): 26 to 35 s each on 16 vCPUs (AMD EPYC).", "searches for saddles and their ends with a learned potential, and not DFT (88 atoms): 25 s on one shared H100.", "rev-vdW-DF2 force constants of an adsorbate by finite differences in our DFT code (88 atoms): 278 s on 16 vCPUs (AMD EPYC)."]}